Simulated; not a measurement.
{"formula": "Zr2Co3Al", "space_group": "P6_3/mmc", "property": "relaxed structure and formation energy", "method": {"name": "r²SCAN", "program": "dft", "known_error": "On magnetic metals in our tests, it missed measured formation enthalpies by 0.08 eV per atom and volumes by 2% on average. Its competing phases and elements may have used any of our builds. Put on one zero, their energies agreed within 0.13 meV per atom in nine of ten, but about one magnetic run in fifty ended in another state."}, "notes": ["A learned potential took the relaxation's first steps, and DFT finished it. No distortion of lower symmetry was looked for, except any that an order of spins or orbitals brings, so the crystal may be unstable against one.", "The hull is built from a list of measured and predicted phases of these elements, in the same method. Most of those were relaxed by a learned potential and then loosely by DFT, which in a few left the potential's cell as it was.", "In our tests the cohesive energies of 22 transition metals missed by 0.4 eV per atom on average, and a compound carries its elements' errors in proportion.", "The states at the Fermi level are averaged over about 0.1 eV.", "The formation energy is relative to ω-Zr (lower in r²SCAN than its usual form), ferromagnetic fcc Co (lower in r²SCAN than its usual form) and fcc Al.", "Our list of phases has no other structure of this formula, so none was compared.", "r²SCAN puts the magnetic metals Cr, Fe and Co too low in energy beside many of their compounds, so one that has been made can seem unstable, most of all where that element is among its competing phases. In our tests, the formation energies of CoSb, Co₂P, Zr₂Co, HfCo₂, FeGe, FeSi and Cr₃Si lay about 0.1 to 0.2 eV per atom above measured ones, but those of Pt's alloys with Cr or Fe (CrPt₃, FePt, FePt₃ and Fe₃Pt) lay about as far below.", "r²SCAN can give a metal moments that are too large, or that the real one lacks, and can choose the wrong order."], "caution": "Some of these results are doubtful; see the notes after them.", "values": {"formation_energy_eV_per_atom": -0.331, "energy_above_hull_meV_per_atom": 117, "cohesive_energy_eV_per_atom": 5.19, "band_gap_eV": 0.0, "states_at_fermi_level_per_eV_per_atom": 0.75, "unenhanced_sommerfeld_coefficient_mJ_per_K2_per_mol_of_atoms": 1.78, "density_g_per_cm3": 7.37, "volume_Å3_per_atom": 14.51, "magnetic_order": "ferrimagnetic", "kind_of_order_is_decided_in_this_method": true, "net_moment_μB_per_formula_unit": 1.05, "dimensions_of_bonding": 3, "is_polar": false, "nearest_neighbours_Å": {"Co–Al": 2.46, "Zr–Co": 2.81}, "neighbours": {"Zr": "9 Co (3 at 2.81 and 6 at 2.94 Å), 4 Zr (1 at 2.95 and 3 at 3.08 Å) and 3 Al at 2.97 Å", "Co": "2 Al at 2.46 Å, 4 Co (2 at 2.48 and 2 at 2.60 Å) and 6 Zr (2 at 2.81 and 4 at 2.94 Å) [icosahedron]", "Al": "6 Co at 2.46 Å and 6 Zr at 2.97 Å [icosahedron]"}, "shortest_distances_of_other_pairs_Å": {"Al–Al": 3.89}, "lowest_mixture_of_other_formulas": [{"formula": "Co2ZrAl", "space_group": "Fm-3m", "share_of_atoms": 0.667, "formation_energy_eV_per_atom": -0.513, "structure_is_from": "the Materials Project"}, {"formula": "ZrCo", "space_group": "Pm-3m", "share_of_atoms": 0.333, "formation_energy_eV_per_atom": -0.318, "structure_is_from": "the Materials Project"}], "energy_above_that_mixture_meV_per_atom": 117}, "structure": {"cell": {"a": 5.085, "c": 7.776}, "sites": [["Zr", "4f", "1/3", "2/3", 0.0605], ["Co", "6h", 0.8293, 0.6586, 0.25], ["Al", "2a", 0, 0, 0]], "relaxed_in": "r²SCAN", "before_relaxation": {"source": "a calculated one from the Open Quantum Materials Database", "space_group": "P6_3/mmc", "cell": {"a": 5.091, "c": 7.679}, "sites": [["Zr", "4f", "1/3", "2/3", 0.0604], ["Co", "6h", 0.8279, 0.6558, 0.25], ["Al", "2a", 0, 0, 0]]}}, "notes_on_the_results": {"notes": ["The relaxed crystal is itself among the listed phases, one built by analogy with a form of Zr₂Fe₃Al.", "In its magnetic order, a distortion strains the crystal by up to 2.1% and shifts atoms by up to 0.01 Å, which is averaged out in the structure that is given."]}, "run_times": {"relaxation_and_ground_state": ["The learned potential PET-OMat, first guess at the structure, which DFT may not use (12 atoms): 7 s on 4 vCPUs (AMD EPYC).", "r²SCAN single point, 10 runs (12 atoms): from 11 s (384 k-points, light settings) to 38 s (320 k-points, spin-polarised, light settings) on 4 vCPUs (AMD EPYC), summing to 3.6 min.", "r²SCAN single point, 15 runs (spin-polarised): from 12 s (12 atoms, 320 k-points, light settings) to 59 s (24 atoms, 160 k-points, light settings) on 16 vCPUs (AMD EPYC), summing to 8.6 min.", "r²SCAN relaxation, 5 runs: from 10 s (12 atoms, 320 k-points, 5 steps) to 1.8 min (24 atoms, 350 k-points, spin-polarised, 6 steps) on 16 vCPUs (AMD EPYC), summing to 3.7 min.", "r²SCAN single point with band energies (12 atoms, 700 k-points, bands at 233 k-points, spin-polarised): 41 s on 16 vCPUs (AMD EPYC).", "Together these used 3.7 vCPU-hours."]}}